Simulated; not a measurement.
{"formula": "Sc4Se3S2", "space_group": "C2/m", "property": "surface energy and work function", "of": {"face": "(0 0 1)", "termination": "S, with Sc at 0.59 Å beneath it as cut"}, "method": {"name": "r²SCAN on a slab", "program": "dft", "known_error": "In our r²SCAN tests, work functions were 0.2 eV too low on average and up to 0.7 (37 faces of 16 crystals), and five elements' mean surface energies within 21% of measurement; compounds' are untested."}, "notes": ["The surface stress is rough: in our test on one face of a metal, it went from 0.8 to 1.9 N/m with the mesh and the thickness.", "The cut breaks 8.3 Sc–S (2.51 Å) bonds per nm², for the two new faces together.", "The slab is bare and stoichiometric. A learned potential (PET-OMat) chose its cut and starting positions, from which r²SCAN relaxed it. A reconstruction may have been missed, and no other thickness was tried."], "structure": {"cell": {"a": 12.704, "b": 3.807, "c": 9.387, "beta": 121.43}, "sites": [["Sc", "4i", 0.2068, 0, 0.3174], ["Sc", "4i", 0.4061, 0, 0.1097], ["Se", "2a", 0, 0, 0], ["Se", "4i", 0.196, 0, 0.7941], ["S", "4i", 0.3929, 0, 0.6085]], "relaxed_in": "r²SCAN", "starting_structure": "a calculated one from the Alexandria database", "slab": {"atoms": 18, "thickness_A": 16.0, "surface_cell": {"a": 3.81, "b": 6.63, "gamma": 106.7}}}, "values": {"surface_energy_J_per_m2": 0.58, "work_function_eV": 3.91, "tensile_surface_stress_averaged_over_directions_N_per_m": 0.3, "outer_atoms_move_out_from_slab_middle_A": {"S": 0.01}}, "ground_state": {"method": "r²SCAN", "program": "dft", "energy_above_hull_meV_per_atom": 37, "magnetic_order": "none"}, "run_times": {"this_property": ["The learned potential PET-OMat, first guess at the structure, which DFT may not use (9 atoms): 10 s on 4 vCPUs (AMD EPYC).", "The learned potential PET-OMat, screening and relaxations of candidate slabs, 4 runs (at most 112 atoms): from 35 s (1 face) to 4.6 min (18 faces) on 16 vCPUs (AMD EPYC), summing to 6.6 min.", "r²SCAN relaxation in a fixed cell, 3 runs (cell with vacuum): from 30 s (18 atoms, 60 k-points, 4 steps) to 56 s (36 atoms, 25 k-points, 5 steps) on 16 vCPUs (AMD EPYC), summing to 2.3 min.", "r²SCAN single point, 6 runs: from 30 s (18 atoms, 135 k-points, cell with vacuum) to 63 s (36 atoms, 49 k-points, cell with vacuum) on 16 vCPUs (AMD EPYC), summing to 4.3 min.", "Together these used 3.5 vCPU-hours.", "These runs were for 3 cuts of its faces together."]}}